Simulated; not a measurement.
{"formula": "Ca9In4N", "space_group": "I4/m", "property": "relaxed structure and formation energy", "method": {"name": "r²SCAN", "program": "dft", "known_error": "On alloys and other crystals with few anions or none in our tests, it missed measured formation enthalpies by 0.05 eV per atom and volumes by 1.5% on average. Its competing phases and elements may have used any of our builds. Put on one zero, their energies agreed within 0.13 meV per atom in nine of ten, but about one magnetic run in fifty ended in another state."}, "notes": ["A learned potential took the relaxation's first steps, and DFT finished it. No distortion of lower symmetry was looked for, except any that an order of spins or orbitals brings, so the crystal may be unstable against one.", "The hull is built from a list of measured and predicted phases of these elements, in the same method. Most of those were relaxed by a learned potential and then loosely by DFT, which in a few left the potential's cell as it was.", "The states at the Fermi level are averaged over about 0.1 eV.", "A label such as Ca1 counts that element's sites, in the structure's order.", "The formation energy is relative to fcc Ca, tetragonal In and N₂ molecules.", "Our list of phases has no other structure of this formula, so none was compared."], "structure": {"cell": {"a": 12.57, "c": 5.266}, "sites": [["Ca", "2a", 0, 0, 0], ["Ca", "8h", 0.1054, 0.3673, 0], ["Ca", "8h", 0.3319, 0.5824, 0], ["In", "8h", 0.1221, 0.758, 0], ["N", "2b", 0, 0, 0.5]], "relaxed_in": "r²SCAN", "before_relaxation": {"source": "a calculated one, made by putting other elements into a structure from the Materials Project or the Crystallography Open Database and relaxing it with the learned potential PET-OMat", "space_group": "I4/m", "cell": {"a": 12.586, "c": 5.305}, "sites": [["Ca", "2a", 0, 0, 0], ["Ca", "8h", 0.1027, 0.3704, 0], ["Ca", "8h", 0.3299, 0.5789, 0], ["In", "8h", 0.1281, 0.7577, 0], ["N", "2b", 0, 0, 0.5]]}}, "values": {"formation_energy_eV_per_atom": -0.571, "energy_above_hull_meV_per_atom": 44, "cohesive_energy_eV_per_atom": 2.94, "band_gap_eV": 0.0, "states_at_fermi_level_per_eV_per_atom": 0.78, "unenhanced_sommerfeld_coefficient_mJ_per_K2_per_mol_of_atoms": 1.85, "density_g_per_cm3": 3.33, "volume_Å3_per_atom": 29.72, "magnetic_order": "none", "dimensions_of_bonding": 3, "is_polar": false, "nearest_neighbours_Å": {"Ca–N": 2.35, "Ca–In": 3.26}, "neighbours": {"Ca1": "2 N at 2.63 Å (180° apart) and 4 In at 3.41 Å", "Ca2": "4 In (2 at 3.26, 1 at 3.27 and 1 at 3.53 Å) and 8 Ca at 3.65 to 4.00 Å", "Ca3": "1 N at 2.35 Å, 8 Ca at 3.33 to 3.95 Å and 5 In (2 at 3.36, 1 at 3.44 and 2 at 3.80 Å)", "In": "10 Ca at 3.26 to 3.80 Å", "N": "6 Ca (4 at 2.35 and 2 at 2.63 Å) [NCa₆ octahedron, uneven bonds]"}, "lowest_mixture_of_other_formulas": [{"formula": "Ca4In2N", "space_group": "I4_1/amd", "share_of_atoms": 0.5, "formation_energy_eV_per_atom": -0.797, "structure_is_from": "the Materials Project"}, {"formula": "Ca8In3", "space_group": "P-1", "share_of_atoms": 0.393, "formation_energy_eV_per_atom": -0.423, "structure_is_from": "the Materials Project"}, {"formula": "Ca2In", "space_group": "Pnma", "share_of_atoms": 0.107, "formation_energy_eV_per_atom": -0.468, "structure_is_from": "the Materials Project"}], "energy_above_that_mixture_meV_per_atom": 44}, "notes_on_the_results": {"notes": ["No lower state came from starting with parallel or opposed spins. The first, coarse run had moments, which died in the relaxation."]}, "run_times": {"relaxation_and_ground_state": ["The learned potential PET-MAD, first guess at the structure, which DFT may not use (14 atoms): 13 s on 4 vCPUs (AMD EPYC).", "r²SCAN single point, 4 runs (14 atoms): from 10 s (80 k-points, light settings) to 28 s (24 k-points, spin-polarised) on 4 vCPUs (AMD EPYC), summing to 65 s.", "r²SCAN single point, 8 runs: from 10 s (14 atoms, 320 k-points) to 68 s (28 atoms, 48 k-points, spin-polarised, light settings) on 16 vCPUs (AMD EPYC), summing to 3.4 min.", "r²SCAN relaxation, 2 runs (14 atoms, 160 k-points, spin-polarised, 5 steps): 46 to 56 s each on 16 vCPUs (AMD EPYC).", "r²SCAN single point with band energies (14 atoms, 160 k-points, bands at 101 k-points): 18 s on 16 vCPUs (AMD EPYC).", "Together these used 92 vCPU-minutes."]}}